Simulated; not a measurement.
{"formula": "Cd4Te3S", "space_group": "Pmm2", "property": "point defect", "of": {"defect": "interstitial S"}, "method": {"name": "r²SCAN+rVV10 supercell at one k-point, searched from several starting structures in PBEsol, corrected for its size, and set against HSE06's band edges", "program": "VASP 6.6.1, with our DFT code for the band edges and the permittivity, and pydefect 0.10.1 for the correction", "known_error": "This sort of defect wasn't checked systematically, but donors' levels deeper than 0.1 eV were 0.4 eV from measured ones on average, and anion vacancies' 0.6 eV; formation energies were 0.5 eV off for Schottky and Frenkel pairs, nearly all in halides, and a like calculation of neutral oxygen vacancies was 0.8 eV off."}, "notes": ["Charges from +2 to −2 were calculated, in a supercell of 48 atoms whose images lie 11.0 Å apart. There, at one mean-value k-point, away from Γ, VASP relaxed 39 defect structures with PBEsol, and then, with r²SCAN+rVV10, the best at each charge that the defect held. A relaxation stops, often at its first step in the second functional, once it is predicted to gain under 4 meV more in the first or 8 meV in the second, and that gain is counted. One that runs out of steps may have up to 50 meV left. The size correction (after Kumagai and Oba) uses a static permittivity of 10.3 to 10.6 by axis.", "Only its likeliest places were calculated, so a lower one may have been missed. Only the nearest neighbours are listed, so longer bonds may be left out.", "The remaining notes are on the crystal's structure and ground state.", "Without spin–orbit coupling, a narrow gap in r²SCAN+rVV10 of a compound of Sb, Te, Hg or Tl can be too wide as well as too narrow.", "With spin–orbit coupling a gap in r²SCAN+rVV10 is usually too narrow, so it needn't be nearer the real one than the gap without."], "caution": "The crystal's structure or ground state is in some doubt; see the notes after the results.", "values": {"host_band_gap_eV": 1.35, "stable_charges": [0], "transition_levels": [], "formation_energy_with_fermi_level_at_valence_band_top_eV": {"+2": 1.58, "+1": 1.44, "0": 1.42, "-1": 3.44, "-2": 4.59}, "formation_energy_with_fermi_level_in_mid_gap_eV": 1.42, "growth_for_these_energies": {"favours_the_defect": "most", "chemical_potentials_from_elements_at_0_K_eV": {"S": -0.54}, "in_equilibrium_with": ["the phases into which the crystal would decompose, in its place", "elemental Te", "solid CdS from the Materials Project", "solid CdTe from the Materials Project"]}, "opposite_growth": {"chemical_potentials_from_elements_at_0_K_eV": {"S": -1.57}, "in_equilibrium_with": ["the phases into which the crystal would decompose, in its place", "elemental Cd", "solid CdS from the Materials Project"], "adds_to_formation_energy_eV": 1.03}}, "structure": {"cell": {"a": 4.493, "b": 9.017, "c": 6.305}, "sites": [["Cd", "1a", 0, 0, 0], ["Cd", "1b", 0, 0.5, 0.0561], ["Cd", "2h", 0.5, 0.2697, 0.4989], ["Te", "1c", 0.5, 0, 0.2673], ["Te", "2g", 0, 0.2628, 0.7653], ["S", "1d", 0.5, 0.5, 0.2623]], "relaxed_in": "r²SCAN+rVV10", "starting_structure": "a calculated one, made by putting other elements into a structure from the Materials Project or the Crystallography Open Database and relaxing it with the learned potential PET-OMat"}, "ground_state": {"method": "r²SCAN+rVV10", "program": "our DFT code", "energy_above_hull_meV_per_atom": 21, "magnetic_order": "none"}, "notes_on_the_results": {"notes": ["Aligned by the mean electrostatic potential, HSE06's valence-band top lies 0.23 eV below r²SCAN+rVV10's, and its conduction-band bottom 0.21 eV above r²SCAN+rVV10's, whose gap is 0.91 eV with the supercell's settings. These values leave out spin–orbit coupling, which narrows the ground state's gap by 0.18 eV. Unless it is said below, a deep level stays put while those edges move, so its depth changes by that edge's shift.", "The defect is neutral at every Fermi level, with no level in the gap. No positive state was found to be stable in the gap (though the crossing (+1/0) lies only 0.02 eV inside the valence band). No negative state was found to be stable in the gap (though the crossing (0/−2) lies only 0.24 eV inside the conduction band).", "At a charge of 0, it has 1 S at 2.09 Å and 2 Cd at 2.54 Å, and one S atom has moved 1.1 Å away from it.", "At a charge of +2 it or the atoms near it can rearrange, but the best such structure that was found misses being stable by 0.16 eV where it comes nearest: it has 4 Cd at 2.56 to 2.64 Å and 1 Te at 3.10 Å, and one Te atom has moved 2.7 Å away from it.", "These energies put the crystal 21 meV per atom above its competing phases of other formulas, which is within the functional's error, so it is taken as level with them, which narrows the chemical potentials' range or fixes them. From its element at 0 K, whatever else that would form, it costs 0.54 eV less.", "At charges of +2, 0 and −2, 17 of the structures began with this S exchanged with a nearby Te, or sharing its site. Low-lying results were relaxed at neighbouring charges too. The promising ones were relaxed with r²SCAN+rVV10 too, and were to count only where they lay over 0.05 eV below the best other structure. In VASP's runs with r²SCAN+rVV10, those led to a lower structure than the rest of the search did, by 0.40 eV at +2. At +2 this S has taken the place of one Te, and lies 0.39 Å from that site. So the defect is there really S on Te's site, with an interstitial Te 3.10 Å away. At +2 that Te has 1 S at 2.45 Å, 1 Te at 2.82 Å and 1 Cd at 2.89 Å. No barrier between the forms was calculated, so a higher one may persist, with other levels. At +1 a structure with this S on Te's site and one with it as an ordinary interstitial are about equally low, so which of them the defect takes is uncertain. Once this S has the site of one Te, and that atom lies about 4.8 Å away or more, the two are taken as separate defects, and aren't counted here. Those may together cost less.", "Where this defect's charge is +2, an atom has left its site, or a carrier lies some way off, so the defect has no clear centre. The size correction's point charge is then put at whichever of several places, among the defect's parts, makes the correction largest. One point charge describes so extended a defect only roughly, so that energy and its levels are less sure.", "The remaining notes are on the crystal's structure and ground state.", "Another structure of this formula, one from Alexandria in space group Pmn2_1, lies 7 meV per atom below the crystal."]}, "run_times": {"this_property": ["Our DFT code, r²SCAN single point, 2 runs (8 atoms): 12 s (140 k-points) and 21 s (36 k-points) on 4 vCPUs (AMD EPYC).", "Our DFT code, r²SCAN single point with band energies, 4 runs (8 atoms): from 11 s (96 k-points, bands at 4 k-points) to 65 s (96 k-points, bands at 108 k-points) on 4 vCPUs, summing to 2.3 min.", "Our DFT code, HSE06 single point (8 atoms, 72 k-points): 81 s on 16 vCPUs (AMD EPYC).", "Our DFT code, r²SCAN DFPT Γ-point phonons, permittivity and Born charges with their ground state (8 atoms, 96 k-points, 350-point k-mesh for the density and further k-points of its own for the field's response): 9.9 min on 4 vCPUs (Intel Xeon Platinum 8488C).", "pydefect, finite-size charge corrections, 34 runs: 2 to 4 s each on 4 vCPUs, summing to 85 s.", "Its runs, timed or not, include those on the perfect crystal, and any on an element, but not those behind its hull of competing phases."]}}